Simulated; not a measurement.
{"title": "A matched pair for the selective deposition of Mo: MoCl₅, with AcOH as the inhibitor, on TiN(100) and on SiO₂", "precursor": "MoCl₅ [molybdenum pentachloride]", "inhibitor": "AcOH [acetic acid]", "co-reactant": "H₂ [hydrogen]", "series": ["Selective deposition: MoCl₅ [molybdenum pentachloride], after AcOH [acetic acid], on two surfaces. The first is each member in turn, and the second is amorphous SiO₂ with 4.1 OH per nm²", "Selective deposition: each precursor, after AcOH [acetic acid], on two surfaces. The first is bare TiN(100), and the second is amorphous SiO₂ with 4.1 OH per nm²", "Selective deposition: MoCl₅ [molybdenum pentachloride], after each inhibitor, on two surfaces. The first is bare TiN(100), and the second is amorphous SiO₂ with 4.1 OH per nm²"], "method": "Plane-wave PAW DFT, on periodic slabs. Learned potentials quenched any glass and proposed the poses and paths, and r²SCAN+rVV10 refined the lowest, so it gives the structures, bond lengths and charges. The other functionals' energies are single points on those structures, with hybrids only where the slab has a gap. A lower pose or path may exist, and only a few sorts of first reaction were searched. On a layer those were up to three sorts at what is left of the surface, and one attack on the inhibitor.", "known_errors": "Such calculations failed our test of whether they predict a measured selectivity. A kinetic rule, which we fixed beforehand, turned their energies into a call of growth on one surface, on the other, or with no selectivity. It was right for 22 of 50 published cases (44%), where always saying “no selectivity” is right for 25. Of the 25 selective cases it got 6 and had 3 backwards, and it called 9 of the other 25 selective. Where all the functionals agreed it was right for 19 of 38. On 24 further cases it got 11, as does that same guess. This tests the slabs, the energies and that rule together, and says nothing of any one energy's accuracy. The simpler comparisons of rates that are given here weren't tested themselves, and neither they nor the methods' agreement should be read as a forecast of whether or where a film grows. Each surface is one small, ideal patch, which is taken to stay as it is. A rate is that of the most reactive site that was found, however scarce, so a face with few such sites can seem as reactive as one with many. Steps, grain boundaries, dirt, later reactions, the precursor's decomposition in the gas and the growth of nuclei are left out, so a ratio of first steps' rates isn't a film's selectivity. This method's transition states missed our check against measurements: r²SCAN+rVV10 put 18 of 19, mostly of small molecules on silicon and metals, lower against the gas than experiments do, and was off by 0.38 eV on average (76% of their mean size, or 3.7 decades in a rate at 250 °C), and rev-vdW-DF2 by 0.30 eV (59%). A second check judged r²SCAN+rVV10's mean errors by pass marks that we fixed beforehand. Its measurements are mostly of small molecules, and its desorptions mostly of weakly bound ones, near 200 K. The 55 free-energy barriers to desorption from metals were 22% off, mostly too high, which passes, but is no better than guessing one value for all (rev-vdW-DF2 was 30% off, mostly too low, and misses). Without Au and Ag r²SCAN+rVV10's error is 32%, which would miss. The 31 on bare oxides and graphite were 18% off, which passes (rev-vdW-DF2 was 29% off, and misses). The 20 prefactors of desorption were 1.5 decades off, mostly too high, which only just passes, but is no better than guessing one value for all. The 16 free-energy barriers to a first reaction on metals were 26% off, mostly too low, which misses (rev-vdW-DF2 was 26% off, mostly too low, and misses). The 14 free-energy barriers to a layer's decomposition on metals were 51% off, mostly too high, which misses, and is no better than guessing one value for all (rev-vdW-DF2 was 50% off, and misses). The worst was four times too high, in a perfect layer that left its fragments no free site, and 3 more layers gave no value. The 10 chances that a precursor reacts at a collision were 4.2 decades off, too high in 8, which misses, and is no better than guessing one value for all (rev-vdW-DF2 was 4.0 decades off, too high in 8, and misses). About half of those references are our estimates from the dose that saturates a face, whereas the calculation is for its best site. The 12 chances that H₂ or CH₄ reacts at a collision with a metal were 1.6 decades off, too high in 12, which passes (rev-vdW-DF2 was 1.0 decades off, too high in 10, and passes). The 43 full layers' densities were 27% off, which misses. On metals the outcome was right for 42 of 43 molecules that react on heating, and 18 of 27 that leave whole, which misses. Another 5 of its slowest cases hadn't ended. No rate was checked for a precursor of Mo, Ru or Hf, on a native oxide, or for any precursor on a layer. The SiO₂ slab isn't in its lowest form. The values here count from the slab as it was prepared, unless they say otherwise.", "definitions": "Energies are electronic ones, in eV, with no zero-point term. A binding energy, a top and a reaction energy count from the surface and the molecule apart, and are negative where they lie lower. A reaction's top is its highest saddle, or what stands in for one, and its products may lie higher still. Its barrier is that top above the whole molecule's bound state, as it's given. No barrier was searched between that state and the gas or a path's start, so the desorption barrier is taken as the binding's size. A reaction's values are those of the site where its path was followed, and its product may lie lower at another. A table of the fastest reaction's rates takes each method's own fastest at each temperature. But on a layer each reaction's way in from the gas was followed too, and gives the top where it's the harder step. A layer's loss counts from the intact layer, with any co-reactant apart. It's that of one of the better-held molecules, so a weaker one may go sooner, and the last ones later. A method that has no value for it is given r²SCAN+rVV10's in the fates. Those and the uptakes are a freshly dosed layer's, before any co-reactant. A star marks what is bound to the surface, and ·H a molecule or ligand that has taken up a hydrogen.", "rates": {"about": "Rates are by transition-state theory, from each named method's energies on r²SCAN+rVV10's structures, with a value for each temperature. The spread is the range of the methods' logarithms. rev-vdW-DF2 and optB88-vdW are close kin, so their agreement shows little. Gases are ideal, with their translation, rigid rotation, symmetry number and spin. Calculated vibrations are r²SCAN+rVV10's harmonic ones, of the whole molecule and of the surface's light atoms that it engages. A small imaginary one counts as real, and any under 50 cm⁻¹ is raised to that. Vibrations from the clean face are r²SCAN+rVV10's harmonic ones for the same sort of state without the inhibitor, so they leave out any entropy that crowding takes. Estimated vibrations come from a rule of ours, which turns a gas's rigid motions into soft vibrations and is fitted to calculated ones, so their prefactors are only typical ones. On 919 calculated states, most of them outside that fit, it misses the free energy's thermal part by 12% on average (about 13-fold in a rate at 280 °C), and by far more with bulky ligands, so it's shifted to match a like calculated state where there is one. Every site is taken to cover 0.2 nm², to match the calculated one, to ignore its neighbours and to trap each molecule that strikes it while it's empty. Desorption follows from that by detailed balance. “At once” marks a constant over kT/h, about 10¹³ s⁻¹, where this theory fails and no spread is given. A reaction's rate is how fast an unreacted site is converted for good, if that were its only reaction. A product can fall back until its by-product leaves, or until a further step uses it up, which is assumed to take a second. Only the time that a site spends unreacted is counted, so a rate can exceed that step's. A layer's group that leaves as a molecule counts as lost only once it's in the gas. An H atom that splits off an arriving molecule on a metal is assumed not to return. The rate includes the wait for a molecule, so it can't exceed the collisions, and methods that all reach that limit may still differ on the barrier. Tunnelling, other conformers and a weakly bound molecule's free gliding are left out, so the spread isn't the whole error. These are single steps on an ideal face, and not rates of growth.", "celsius": [250, 400, 550], "pressures_Pa": {"precursor": 10, "inhibitor": 100, "co-reactant": 100}}, "surfaces": {"TiN(100)": {"is": "bare TiN(100)", "work_function_eV": {"r²SCAN+rVV10": 2.79}}, "SiO₂": {"is": "amorphous SiO₂ with 4.1 OH per nm²", "note": "This is one patch of 1.5 nm² of one glass, whose sites differ from each other and from other patches'. It has strained small rings, and hollows about 5 Å deep.", "slab's_band_edges_from_the_vacuum_eV": {"r²SCAN+rVV10": {"highest_filled": -8.15, "lowest_empty": -1.93}, "HSE06-D3(BJ)": {"highest_filled": -9.09, "lowest_empty": -1.75}}}}, "precursor_on_the_clean_surfaces": {"TiN(100)": {"whole_molecule": {"held_by": "4 bonds between its Cl and the face's Ti and 1 bond between its Mo and the face's N", "shortest_distances_Å": {"its Cl to the face's Ti": 2.42, "its Mo to the face's N": 2.23}, "its_most_stretched_bond": "Mo–Cl, by 10%", "bader_charge_of_the_bound_molecule_e": -1.43, "binding_energy_eV": {"r²SCAN+rVV10": -6.57, "rev-vdW-DF2": -5.69, "optB88-vdW": -5.89, "spread": "0.88 eV (13%)"}, "vibrations": "calculated", "desorption": {"log10_prefactor_per_second_at_400_C": 18.9, "log10_rate_constant_per_second": {"r²SCAN+rVV10": [-43.1, -29.3, -20.5], "rev-vdW-DF2": [-34.6, -22.7, -15.1], "optB88-vdW": [-36.6, -24.2, -16.4], "spread": [8.5, 6.6, 5.4]}}}, "fastest_reaction_by_r²SCAN+rVV10_at_400_C": {"equation": "MoCl₅ → MoCl₄* + Cl*", "doubts": ["Some of these results are doubtful; see the notes after them."], "sort": "scission of its Mo–Cl bond", "lengths_at_its_top_Å": {"Mo–Cl, parting": 3.46}, "bader_charge_of_the_gas's_atoms_at_its_end_e": -1.78, "reaction_energy_eV": {"r²SCAN+rVV10": -6.79, "rev-vdW-DF2": -5.97, "optB88-vdW": -6.19, "spread": "0.82 eV (12%)"}, "vibrations": "calculated", "log10_prefactor_per_second_at_400_C": 12.8, "notes_on_the_results": {"doubts": ["By r²SCAN+rVV10 at 400 °C its product mostly falls back, so its rate rests on the assumed further step, and would be higher if that is quicker."]}}}, "SiO₂": {"cell": "1.45 nm², 101 atoms before the gas, 1×1 k-points and 540 eV", "whole_molecule": {"held_by": "1 bond between its Mo and the face's O and 1 hydrogen bond between its Cl and the face's H", "shortest_distances_Å": {"its Mo to the face's O": 2.28, "its Cl to the face's H": 2.11}, "bader_charge_of_the_bound_molecule_e": -0.04, "binding_energy_eV": {"r²SCAN+rVV10": -1.08, "rev-vdW-DF2": -0.9, "optB88-vdW": -1.18, "HSE06-D3(BJ)": -1.15, "spread": "0.28 eV (26%)"}, "vibrations": "calculated", "desorption": {"log10_prefactor_per_second_at_400_C": 17.6, "log10_rate_constant_per_second": {"r²SCAN+rVV10": [8.3, 10.4, 11.7], "rev-vdW-DF2": [10.0, 11.7, 12.8], "optB88-vdW": [7.4, 9.7, 11.1], "HSE06-D3(BJ)": [7.6, 9.9, 11.3], "spread": [2.6, 2.0, 1.7]}}}, "fastest_reaction_by_r²SCAN+rVV10_at_400_C": {"equation": "O–H* + MoCl₅ → O–MoCl₄* + HCl", "doubts": ["Some of these results are doubtful; see the notes after them."], "sort": "exchange of its Cl with the face's O–H", "lengths_at_its_top_Å": {"O–H, parting": 1.83, "H–Cl, forming": 1.31, "Mo–O, forming": 1.96}, "reaction_energy_with_the_by_product_in_the_gas_eV": {"r²SCAN+rVV10": -0.2, "rev-vdW-DF2": -0.15, "optB88-vdW": -0.4, "HSE06-D3(BJ)": -0.35, "spread": "0.25 eV (125%)"}, "the_same_with_the_product_settled_to_a_lower_form_which_the_rates_do_not_use_eV": {"r²SCAN+rVV10": -0.67, "rev-vdW-DF2": -0.5, "optB88-vdW": -0.65, "HSE06-D3(BJ)": -0.72, "spread": "0.22 eV (33%)"}, "desorption_barrier_of_the_by_product_eV": {"r²SCAN+rVV10": 0.34, "rev-vdW-DF2": 0.31, "optB88-vdW": 0.4, "HSE06-D3(BJ)": 0.37, "spread": "0.09 eV (26%)"}, "vibrations": "calculated", "log10_prefactor_per_second_at_400_C": 13.3, "notes_on_the_results": {"doubts": ["Another proposed path, which might be lower, came to nothing in DFT."]}}, "other_reactions": [{"equation": "MoCl₅ → MoCl₄* + Cl*", "no_result": "DFT followed it, but its top, its product or its rate was unsound, so its values are left out. As calculated it wasn't clearly faster than those that are given, though it might be."}]}}, "inhibitor_on_the_clean_surfaces": {"TiN(100)": {"doubts": ["Some of these results are doubtful; see the notes after them."], "whole_molecule": {"held_by": "1 bond between its O and the face's Ti and 1 hydrogen bond between its H and the face's N", "shortest_distances_Å": {"its O to the face's Ti": 2.17, "its H to the face's N": 1.56}, "its_most_stretched_bond": "O–H, by 9%", "bader_charge_of_the_bound_molecule_e": -0.11, "binding_energy_eV": {"r²SCAN+rVV10": -1.21, "rev-vdW-DF2": -1.04, "optB88-vdW": -1.12, "spread": "0.17 eV (14%)"}, "vibrations": "calculated", "desorption": {"log10_prefactor_per_second_at_400_C": 16.9, "log10_rate_constant_per_second": {"r²SCAN+rVV10": [5.9, 8.4, 9.9], "rev-vdW-DF2": [7.5, 9.6, 10.9], "optB88-vdW": [6.8, 9.1, 10.5], "spread": [1.6, 1.2, 1.0]}}}, "fastest_reaction_by_r²SCAN+rVV10_at_400_C": {"equation": "AcOH → OAc* + H*, by O–H scission, with the H going to the face's N", "doubts": ["Some of these results are doubtful; see the notes after them."], "sort": "scission of its O–H bond at the face's N", "lengths_at_its_top_Å": {"O–H, parting": 1.17, "H–N, forming": 1.35}, "bader_charge_of_the_gas's_atoms_at_its_end_e": -0.4, "reaction_energy_eV": {"r²SCAN+rVV10": -1.87, "rev-vdW-DF2": -1.57, "optB88-vdW": -1.7, "spread": "0.30 eV (16%)"}, "vibrations": "calculated", "notes_on_the_results": {"doubts": ["By r²SCAN+rVV10 at 400 °C its H could return within a second, so its rate holds only if that H is carried off."]}}, "notes_on_the_results": {"doubts": ["The program warned of the electronic state or energy of the bound molecule (density in vacuum)."]}}, "SiO₂": {"cell": "1.45 nm², 101 atoms before the gas, 1×1 k-points and 540 eV", "whole_molecule": {"held_by": "2 hydrogen bonds between its O and the face's H and 1 hydrogen bond between its H and the face's O", "shortest_distances_Å": {"its O to the face's H": 1.74, "its H to the face's O": 1.82}, "bader_charge_of_the_bound_molecule_e": 0.03, "binding_energy_eV": {"r²SCAN+rVV10": -1.1, "rev-vdW-DF2": -1.05, "optB88-vdW": -1.18, "HSE06-D3(BJ)": -1.12, "ωB97M-V": -1.06, "spread": "0.13 eV (12%)"}, "vibrations": "calculated", "desorption": {"log10_prefactor_per_second_at_400_C": 17.6, "log10_rate_constant_per_second": {"r²SCAN+rVV10": [8.2, 10.3, 11.6], "rev-vdW-DF2": [8.7, 10.7, 11.9], "optB88-vdW": [7.4, 9.7, 11.1], "HSE06-D3(BJ)": [8.0, 10.2, 11.5], "ωB97M-V": [8.6, 10.6, 11.8], "spread": [1.3, 1.0, 0.8]}}}, "fastest_reaction_by_r²SCAN+rVV10_at_400_C": {"equation": "OH* + AcOH → OAc* + H₂O", "sort": "condensation of its O–H with the face's O–H group", "lengths_at_its_top_Å": {"O–H, parting": 1.17, "Si–O, parting": 1.78, "H–O, forming": 1.22, "Si–O, forming": 1.84}, "reaction_energy_with_the_by_product_in_the_gas_eV": {"r²SCAN+rVV10": 0.02, "rev-vdW-DF2": 0.08, "optB88-vdW": -0.01, "HSE06-D3(BJ)": 0.03, "ωB97M-V": -0.02, "spread": "0.10 eV"}, "the_same_with_the_product_settled_to_a_lower_form_which_the_rates_do_not_use_eV": {"r²SCAN+rVV10": -0.14, "rev-vdW-DF2": -0.14, "optB88-vdW": -0.2, "HSE06-D3(BJ)": -0.17, "ωB97M-V": -0.16, "spread": "0.06 eV (43%)"}, "desorption_barrier_of_the_by_product_eV": {"r²SCAN+rVV10": 0.55, "rev-vdW-DF2": 0.53, "optB88-vdW": 0.59, "HSE06-D3(BJ)": 0.54, "ωB97M-V": 0.48, "spread": "0.11 eV (20%)"}, "vibrations": "calculated", "log10_prefactor_per_second_at_400_C": 12.3}, "other_reactions": [{"equation": "AcOH → OAc* + H*, by O–H scission, opening one of the face's Si–O bonds", "doubts": ["Its top is the highest structure on the lowest way through all that DFT's search calculated, and may be no true saddle.", "Some of these results are doubtful; see the notes after them."], "r²SCAN+rVV10": {"reaction_energy_eV": -0.92}, "notes_on_the_results": {"doubts": ["At 400 °C its product mostly falls back.", "Its top has no imaginary vibration among the atoms that were moved, so it's very flat, or needs more of the face to move."]}}]}}, "inhibitor_layers": {"TiN(100)": {"form": "a layer of C₂H₃O₂ from AcOH, held by O–Ti bonds (AcOH → C₂H₃O₂* + ½ H₂)", "molecules_in_the_cell": 10, "molecules_per_nm2": 5.6, "height_Å": 4.5, "bonds_to_the_face": {"O–Ti": {"for_each_molecule": 2.0, "mean_Å": 2.05}}, "share_of_the_face_hidden_from_above": 0.87, "widest_opening_from_above_Å": 1.7, "widest_opening_with_one_missing_Å": 4.1, "energy_of_adding_the_first_eV": {"r²SCAN+rVV10": -2.52, "rev-vdW-DF2": -2.22, "optB88-vdW": -2.38, "spread": "0.30 eV (12%)"}, "loss_by_heat": {"equation": "C₂H₃O₂* → C₂H₃O* + O*", "doubts": ["An acid's layer on a metal may also decompose by C–H scission, which wasn't searched, and so may go far sooner than this.", "Some of these results are doubtful; see the notes after them."], "reaction_energy_eV": {"r²SCAN+rVV10": 1.97, "rev-vdW-DF2": 2.08, "optB88-vdW": 1.93, "spread": "0.15 eV (8%)"}, "vibrations": "calculated and estimated", "log10_rate_of_crossing_its_top_per_molecule_per_second": {"r²SCAN+rVV10": [-7.9, -3.2, -0.2], "rev-vdW-DF2": [-8.6, -3.7, -0.6], "optB88-vdW": [-7.6, -2.9, 0.1], "spread": [1.0, 0.8, 0.7]}, "notes_on_the_results": {"doubts": ["By r²SCAN+rVV10 at 400 °C its product mostly falls back, so its rate of crossing is an upper limit on its decomposing by this path.", "In C₂H₃O₂* → C₂H₃O* + O* nothing was followed to the gas. Its products lie where the path ended, which may be far above their lowest places. So the molecule may decompose nearly as fast as it crosses that top."]}}, "loss_by_H₂": {"equation": "C₂H₃O₂* + H₂ → AcOH + H*", "doubts": ["Some of these results are doubtful; see the notes after them."], "note": "In r²SCAN+rVV10 its top is crossed far faster than this, and the rate is set by the escape of what leaves.", "reaction_energy_with_the_by_product_adsorbed_eV": {"r²SCAN+rVV10": 1.04, "rev-vdW-DF2": 1.06, "optB88-vdW": 1.09, "spread": "0.05 eV (5%)"}, "reaction_energy_with_the_by_product_in_the_gas_eV": {"r²SCAN+rVV10": 2.88, "rev-vdW-DF2": 2.73, "optB88-vdW": 2.93, "spread": "0.20 eV (7%)"}, "vibrations": "calculated", "log10_rate_per_molecule_per_second": {"r²SCAN+rVV10": [-19.5, -13.3, -9.4], "rev-vdW-DF2": [-18.1, -12.2, -8.5], "optB88-vdW": [-20.0, -13.7, -9.7], "spread": [1.9, 1.5, 1.2]}, "notes_on_the_results": {"doubts": ["Another proposed path, which might be lower, came to nothing in DFT.", "Its saddle is very loose, or another motion's."]}}}, "SiO₂": {"form": "a layer of C₂H₃O₂ from AcOH, held by O–Si bonds, in place of some of the face's OH (AcOH + OH* → C₂H₃O₂* + H₂O)", "molecules_in_the_cell": 5, "molecules_per_nm2": 3.4, "height_Å": 2.2, "bonds_to_the_face": {"O–Si": {"for_each_molecule": 1.0, "mean_Å": 1.65}}, "hydrogen_bonds": {"the face's O–H to its O": {"for_each_molecule": 0.2, "mean_Å": 1.73}}, "share_of_the_face_hidden_from_above": 0.6, "widest_opening_from_above_Å": 4.5, "widest_opening_with_one_missing_Å": 7.0, "face's_protons_left_in_the_cell": {"O–H": 1}, "energy_of_adding_the_first_eV": {"r²SCAN+rVV10": -0.14, "rev-vdW-DF2": -0.14, "optB88-vdW": -0.2, "HSE06-D3(BJ)": -0.17, "ωB97M-V": -0.16, "spread": "0.06 eV (43%)"}, "loss_by_heat": {"equation": "C₂H₃O₂* + H* → AcOH", "doubts": ["Some of these results are doubtful; see the notes after them."], "reaction_energy_with_the_by_product_in_the_gas_eV": {"r²SCAN+rVV10": 1.58, "rev-vdW-DF2": 1.35, "optB88-vdW": 1.54, "HSE06-D3(BJ)": 1.57, "ωB97M-V": 1.6, "spread": "0.25 eV (16%)"}, "vibrations": "calculated", "log10_rate_per_molecule_per_second": {"r²SCAN+rVV10": [3.3, 5.9, 7.3], "rev-vdW-DF2": [4.8, 6.9, 8.1], "optB88-vdW": [3.9, 6.5, 7.9], "HSE06-D3(BJ)": [2.8, 5.3, 6.8], "ωB97M-V": [3.3, 5.8, 7.3], "spread": [2.0, 1.6, 1.3]}, "notes_on_the_results": {"doubts": ["The step C₂H₃O₂* + H* → AcOH uses up a cell's 1 remaining acidic H, so by itself it can take at most 1 of its 5 molecules, and only thins the layer.", "The layer is crowded, in that its weakest molecule gains 0.3 eV less than a lone one in r²SCAN+rVV10. Any one molecule's loss can relieve that, so a fast loss may only thin the layer."]}}, "loss_by_H₂": {"equation": "C₂H₃O₂* + H₂ → AcOH + H*", "doubts": ["Some of these results are doubtful; see the notes after them."], "reaction_energy_with_the_by_product_in_the_gas_eV": {"r²SCAN+rVV10": 1.15, "rev-vdW-DF2": 1.04, "optB88-vdW": 1.22, "HSE06-D3(BJ)": 1.04, "ωB97M-V": 1.14, "spread": "0.18 eV (16%)"}, "vibrations": "calculated", "log10_rate_per_molecule_per_second": {"r²SCAN+rVV10": [-12.8, -9.3, -7.0], "rev-vdW-DF2": [-12.8, -9.2, -7.0], "optB88-vdW": [-13.4, -9.7, -7.4], "HSE06-D3(BJ)": [-13.0, -9.4, -7.1], "ωB97M-V": [-14.5, -10.6, -8.1], "spread": [1.7, 1.4, 1.1]}, "notes_on_the_results": {"doubts": ["The layer is crowded, in that its weakest molecule gains 0.3 eV less than a lone one in r²SCAN+rVV10. Any one molecule's loss can relieve that, so a fast loss may only thin the layer."]}}}}, "precursor_on_a_full_layer": {"TiN(100)": {"doubts": ["Some of these results are doubtful; see the notes after them."], "whole_molecule": {"held_by": "the charge that it has traded with the surface, with no bond or hydrogen bond, going by distances", "shortest_distances_Å": {"its Cl to an inhibitor's H": 2.58}, "height_of_its_Mo_above_the_undisturbed_layer's_highest_heavy_atom_Å": 2.4, "bader_charge_of_the_bound_molecule_e": -0.87, "binding_energy_eV": {"r²SCAN+rVV10": -2.05, "rev-vdW-DF2": -1.46, "optB88-vdW": -1.73, "spread": "0.59 eV (29%)"}, "vibrations": "estimated", "desorption": {"log10_prefactor_per_second_at_400_C": 16.8, "log10_rate_constant_per_second": {"r²SCAN+rVV10": [-1.6, 2.6, 5.2], "rev-vdW-DF2": [4.2, 7.0, 8.8], "optB88-vdW": [1.5, 5.0, 7.1], "spread": [5.8, 4.4, 3.6]}}}, "note_on_the_rates": "They take the molecule to wait as the bound ion, whose coverage isn't known. An empty site's rate, which is an upper limit, has a log10 of -3.7 at 400 °C in r²SCAN+rVV10.", "notes_on_the_results": {"doubts": ["The bound precursor is partly or wholly an ion, with no bond to the face or the layer. Such ions repel, so this binding holds only for about one to a cell, and doesn't show that they would fill the sites. No hybrid checked that transfer of charge, which semilocal functionals tend to overstate."]}}, "SiO₂": {"note": "These take the layer as given, though r²SCAN+rVV10 doesn't show it to stay at 250 or 400 or 550 °C.", "cell": "1.45 nm², with 126 atoms in the slab and its layer, 1×1 k-points and a cutoff of 540 eV", "not_searched": ["The clean face's reaction MoCl₅ → MoCl₄* + Cl* wasn't searched here."], "whole_molecule": {"held_by": "bonding of its Mo to an inhibitor's O", "shortest_distances_Å": {"its Mo to an inhibitor's O": 2.13}, "height_of_its_Mo_above_the_undisturbed_layer's_highest_heavy_atom_Å": 0.5, "bader_charge_of_the_bound_molecule_e": -0.12, "binding_energy_eV": {"r²SCAN+rVV10": -1.18, "rev-vdW-DF2": -0.99, "optB88-vdW": -1.22, "HSE06-D3(BJ)": -1.16, "spread": "0.23 eV (19%)"}, "vibrations": "estimated", "desorption": {"log10_prefactor_per_second_at_400_C": 17.6, "log10_rate_constant_per_second": {"r²SCAN+rVV10": [6.7, 9.2, 10.7], "rev-vdW-DF2": [8.5, 10.6, 11.8], "optB88-vdW": [6.4, 8.9, 10.5], "HSE06-D3(BJ)": [6.9, 9.3, 10.8], "spread": [2.1, 1.7, 1.3]}}}, "other_reactions": [{"equation": "O–H* + MoCl₅ → O–MoCl₄* + HCl", "r²SCAN+rVV10": {"reaction_energy_with_the_by_product_in_the_gas_eV": 0.45}}]}}, "precursor_on_a_layer_with_one_molecule_missing": {"TiN(100)": {"whole_molecule": {"held_by": "bonding of its Cl to the face's Ti", "shortest_distances_Å": {"its Cl to the face's Ti": 2.43}, "height_of_its_Mo_above_the_undisturbed_layer's_highest_heavy_atom_Å": 0.1, "bader_charge_of_the_bound_molecule_e": -1.33, "binding_energy_eV": {"r²SCAN+rVV10": -3.75, "rev-vdW-DF2": -2.8, "optB88-vdW": -3.2, "spread": "0.95 eV (25%)"}, "vibrations": "estimated", "desorption": {"log10_prefactor_per_second_at_400_C": 19.3, "log10_rate_constant_per_second": {"r²SCAN+rVV10": [-16.1, -8.2, -3.2], "rev-vdW-DF2": [-6.9, -1.0, 2.7], "optB88-vdW": [-10.8, -4.0, 0.2], "spread": [9.2, 7.2, 5.9]}}}, "reactions": "The products of scission of its Mo–Cl bond didn't keep their bonds as DFT relaxed them. The products of an attack at the O that anchors the inhibitor, with a ligand going to the face's Ti didn't keep their bonds as DFT relaxed them."}, "SiO₂": {"note": "These take the layer as given, though r²SCAN+rVV10 doesn't show it to stay at 250 or 400 or 550 °C.", "cell": "1.45 nm², with 121 atoms in the slab and its layer, 1×1 k-points and a cutoff of 540 eV", "not_searched": ["The clean face's reaction MoCl₅ → MoCl₄* + Cl* wasn't searched here."], "whole_molecule": {"held_by": "bonding of its Mo to an inhibitor's O", "shortest_distances_Å": {"its Mo to an inhibitor's O": 2.14}, "height_of_its_Mo_above_the_undisturbed_layer's_highest_heavy_atom_Å": 0.5, "bader_charge_of_the_bound_molecule_e": -0.11, "binding_energy_eV": {"r²SCAN+rVV10": -1.14, "rev-vdW-DF2": -0.94, "optB88-vdW": -1.15, "HSE06-D3(BJ)": -1.1, "spread": "0.21 eV (18%)"}, "vibrations": "estimated", "desorption": {"log10_prefactor_per_second_at_400_C": 17.7, "log10_rate_constant_per_second": {"r²SCAN+rVV10": [6.8, 9.3, 10.8], "rev-vdW-DF2": [8.7, 10.8, 12.0], "optB88-vdW": [6.8, 9.2, 10.8], "HSE06-D3(BJ)": [7.2, 9.6, 11.1], "spread": [1.9, 1.6, 1.2]}}}, "fastest_reaction_by_r²SCAN+rVV10_at_400_C": {"equation": "O–H* + MoCl₅ → O–MoCl₄* + HCl", "sort": "exchange of its Cl with the face's O–H", "lengths_at_its_top_Å": {"O–H, parting": 1.38, "H–Cl, forming": 1.45, "Mo–O, forming": 2.04}, "reaction_energy_with_the_by_product_in_the_gas_eV": {"r²SCAN+rVV10": -0.22, "rev-vdW-DF2": -0.12, "optB88-vdW": -0.33, "HSE06-D3(BJ)": -0.41, "spread": "0.29 eV (132%)"}, "desorption_barrier_of_the_by_product_eV": {"r²SCAN+rVV10": 0.2, "rev-vdW-DF2": 0.21, "optB88-vdW": 0.27, "HSE06-D3(BJ)": 0.22, "spread": "0.07 eV (35%)"}, "vibrations": "calculated and from the clean face and estimated", "log10_prefactor_per_second_at_400_C": 13.2}, "other_reactions": [{"equation": "[C₂H₃O₂]* + MoCl₅ → Cl* + [C₂H₃O₂]MoCl₄, where the inhibitor's group is in square brackets", "doubts": ["Some of these results are doubtful; see the notes after them."], "r²SCAN+rVV10": {"reaction_energy_with_the_by_product_in_the_gas_eV": -0.09}, "notes_on_the_results": {"doubts": ["Its saddle wasn't followed down to the reactants and the products.", "Its saddle is so flat that the precursor's and the reacting atoms' vibrations show no unstable mode, so it may be only a shoulder."]}}]}}, "comparison": {"about": "These are calculated steps on ideal slabs, and no forecast of whether or where a film grows, even where the methods agree. A rule that we built on such steps called 22 of 50 published cases of selective deposition rightly (44%), where always saying “no selectivity” gets 25. What follows comes from the same states as the rates above. The precursor's uptake is how often an empty site gains it for at least a second. Where the bound molecule stays that long, every collision is assumed to count, less any that a calculated saddle before that state turns back. Otherwise it's the collisions times the chance of its likeliest reaction that leaves its central atom there. It has a range where a product can fall back or carry that atom off, or where the whole molecule, if it ignored its neighbours, would fill most sites but leaves within a second, as the further step that uses that state up takes a second or no time. Where r²SCAN+rVV10 has a by-product leave within that second, its calculated exit is the further step, and gives no range. By our own criterion the inhibitor stays where a lone molecule takes the layer's form within 100 s at 100 Pa, and then can't return to the gas within a second. A form that loses an H to a metal, or an acidic one to a bare metallic nitride's N or a metal's adsorbed O (whose hop to the metal is assumed), stays instead unless it's over 0.2 eV uphill in free energy, with that H adsorbed or gone as H₂ at 0.1 Pa, and always where we lack the H's energy. The layer is then taken to be complete, unless heat removes one of its molecules, or takes one over the top of a scission on a metal (other than a β hydrogen's), within a second, which may only thin it, and the precursor then has no rate. Nor has it where a form that wouldn't last crosses such a top, or loses one of two fragments other than H, sooner than it returns to the gas. Otherwise, where no form stays the surface is taken to be clean, though a few molecules may still break there, and where only another form does, whose layer wasn't calculated, the precursor has no rate. A layer is full by our own cut-off on what a further molecule gains, and a missing molecule's site is as it was before the inhibitor came. Further bonds, cross-links and reactions of a molecule's leftover ligands are left out, and only a few sorts of loss were searched. A form that has given off a by-product is assumed not to return, though on a hydroxylated oxide it might, by taking a neighbouring OH's proton.", "the_inhibitor's_fate": {"TiN(100)": {"note": "These leave out a possible way of decomposing, which wasn't searched.", "r²SCAN+rVV10": ["stays", "stays", "stays"], "rev-vdW-DF2": ["stays", "stays", "stays"], "optB88-vdW": ["stays", "stays", "may decompose"]}, "SiO₂": {"r²SCAN+rVV10": ["is thinned by heat", "is thinned by heat", "is thinned by heat"], "rev-vdW-DF2": ["is thinned by heat", "is thinned by heat", "is thinned by heat"], "optB88-vdW": ["is thinned by heat", "is thinned by heat", "is thinned by heat"], "HSE06-D3(BJ)": ["is thinned by heat", "is thinned by heat", "is thinned by heat"], "ωB97M-V": ["is thinned by heat", "is thinned by heat", "is thinned by heat"]}}, "log10_of_the_precursor's_uptake_on_TiN(100)_over_that_on_SiO₂": {"without the inhibitor": {"r²SCAN+rVV10": [1.0, 1.8, 2.2], "rev-vdW-DF2": [2.0, 2.5, 2.8], "optB88-vdW": [0.0, 0.4, 1.0], "spread": [2.0, 2.1, 1.8]}}, "at_400_C": {"the inhibitor": "By r²SCAN+rVV10, on TiN(100) the inhibitor stays, and on SiO₂ it is thinned by heat. On TiN(100) the layer's form lasts only if the H that it loses is carried off. On TiN(100) the layer may decompose far sooner than calculated, by a scission that wasn't searched. On SiO₂ heat removes a better-held molecule of the layer in about 10^-6 s (C₂H₃O₂* + H* → AcOH, +1.6 eV), but that uses up the acidic H, and so only thins it. What that leaves can differ from the calculated gap.", "without the inhibitor": "By r²SCAN+rVV10, on TiN(100) the precursor binds by 6.6 eV and stays, and is assumed to be taken up at every collision, which is an upper limit, as any barrier on its way in is left out. On SiO₂ the precursor is taken up by reacting (O–H* + MoCl₅ → O–MoCl₄* + HCl), at about 10^2 s⁻¹. On SiO₂ that reaction may have an easier way than the one that is given, so the rate may be too low. Its calculated uptake is at least tenfold faster on TiN(100) by r²SCAN+rVV10 and rev-vdW-DF2, but within tenfold on the two by optB88-vdW. It's over 1 s⁻¹ on both by all 3 methods."}}}